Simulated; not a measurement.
{"formula": "La2Pd5P2", "space_group": "P4/mmm", "property": "Bader charges", "method": {"name": "r²SCAN, with Bader's analysis of the density", "program": "our DFT code", "known_error": "In our tests on over 100 crystals, our DFT code's and VASP's mean charges of an element differed by 0.01 e in the median, and by about 0.3 e at most, in perchlorates, where our DFT code's match a calculation with all the electrons."}, "notes": ["Sites are numbered by element in the order of the structure's list, and are given only where an element's atoms differ by 0.05 e or more.", "A Bader charge is not an oxidation state: in a salt it's usually smaller, and in an alloy it also counts how the atoms share the space.", "Our own script averages the atoms' charges, and gives any maximum of the density on a bond between two like atoms of a non-metal or metalloid to those atoms.", "Electrons between the atoms, as in an electride, count as an atom's unless the density has a maximum there."], "values": {"mean_charges_e": {"La": 1.59, "Pd": -0.44, "P": -0.49}, "charges_of_unlike_sites_e": {"La1": 1.51, "La2": 1.67, "Pd1": -0.53, "Pd2": -0.42}, "mean_basin_volumes_Å3": {"La": 19.2, "Pd": 18.3, "P": 16.7}}, "structure": {"cell": {"a": 4.245, "c": 9.071}, "sites": [["La", "1a", 0, 0, 0], ["La", "1b", 0, 0, 0.5], ["Pd", "1c", 0.5, 0.5, 0], ["Pd", "4i", 0, 0.5, 0.236], ["P", "2h", 0.5, 0.5, 0.3687]], "relaxed_in": "r²SCAN", "starting_structure": "a calculated one from the Alexandria database"}, "ground_state": {"method": "r²SCAN", "program": "our DFT code", "energy_above_hull_meV_per_atom": 97, "magnetic_order": "none"}, "run_times": {"this_property": ["Our DFT code, r²SCAN single point with Bader charges (9 atoms, 512 k-points): 23 s on 4 vCPUs (AMD EPYC)."]}}